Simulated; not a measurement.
{"formula": "BaAg4Al4", "space_group": "P4_2/nmc", "property": "optical response and colour of a metal", "method": {"name": "r²SCAN", "program": "dft", "known_error": "In our tests on 21 metals, its reflectance near 633 nm missed the measured one by 4 percentage points in the median, but by 19 to 28 in copper, TiN and AuAl₂, and in an earlier test by 38 in VN."}, "notes": ["The spectrum is that of independent particles, without local fields or spin–orbit coupling. The free electrons' damping isn't calculated, but taken as 0.1 eV. The transitions between bands are smeared by 0.1 eV, and their lifetimes, which would smooth peaks and dips, are left out.", "A reflectance is a flat surface's at normal incidence, and the colour is that of its mirror reflection in daylight. They and ε are means over polarisations. The film is free-standing and has that mean ε, and the sunlight is AM1.5G. The sphere is far smaller than the wavelength, and a value for a range is a mean over photon energy.", "r²SCAN puts the filled d bands of Ag too high, so any transitions from them begin too low, in a true metal by some tenths of an eV.", "The lowest plasmon is taken as the first energy at which ε₁ rises through zero with an ε₂ under 2, or under 5 if that zero is sharp. The strongest peak of energy loss can lie far higher. Over 8 eV ε₁ often grazes zero, so the plasmon can be many eV wide, and another zero could have counted. Its energy hasn't been tested against measurement."], "values": {"unscreened_plasma_energy_of_free_electrons_eV": 4.17, "least_unscreened_plasma_energy_over_polarisations_eV": 3.17, "polarisation_of_plasmon_and_onset": "across c", "lowest_plasmon_eV": 10.32, "interband_onset_eV": null, "reflectance_percent": {"450 nm": 60, "550 nm": 61, "633 nm": 61, "650 nm": 61}, "permittivity_at_633_nm": {"ε1": -4.4, "ε2": 24}, "interband_ε2": {"0.5 eV": 88, "0.75 eV": 54, "1 eV": 28, "1.25 eV": 21, "1.5 eV": 21, "2 eV": 24, "3 eV": 13, "5 eV": 3.6}, "plasmonic_quality_−ε1/ε2_at_633_nm": 0.18, "colour_CIELAB": {"L*": 83, "a*": 0, "b*": 1, "C*": 1}, "sunlight_absorbed_by_an_opaque_piece_percent": 36, "daylight_through_a_10_nm_film_percent": 20, "width_of_hyperbolic_range_eV": 0.0, "absorption_of_a_small_sphere_in_water_um2_per_um3": {"400 to 700 nm": 15, "700 to 1350 nm": 5.5}, "mean_interband_ε2_from_800_to_2500_nm": 39}, "structure": {"origin_choice": 2, "cell": {"a": 6.314, "c": 9.214}, "sites": [["Ba", "2a", 0.75, 0.25, 0.75], ["Ag", "8g", 0.25, 0.0343, 0.5569], ["Al", "8g", 0.25, 0.0186, 0.8458]], "relaxed_in": "r²SCAN", "starting_structure": "a calculated one from the Alexandria database"}, "ground_state": {"method": "r²SCAN", "program": "dft", "energy_above_hull_meV_per_atom": 45, "magnetic_order": "none"}, "notes_on_the_results": {"notes": ["The free electrons' plasma energy is 4.17 eV (4.6 across c and 3.2 along c). The plasmon is given for light polarised across c, where the crystal conducts best. With the transitions between bands, the lowest plasmon lies at 10.32 eV, where that polarisation's ε₁ rises through zero and ε₂, with the free electrons' part, is 1.2.", "For light polarised across c, the ε₂ of the transitions between bands is already over 1 at 0.3 eV, the lowest energy that is looked at, so no onset is given. A clear window, in which it stays under 1 just above the plasmon, is looked for only where the plasmon lies under 5 eV.", "At 633 nm, by axis, ε is −7.6 + 21i across c and 2.0 + 31i along c. Depending on the polarisation, it reflects 62% across c and 60% along c, a contrast of 3 points by the unrounded values.", "The absorption of a small sphere of it in water has no strong, clear peak between 0.5 and 5 eV, but rises to 146 μm² per μm³ by 5 eV. The sphere's plasmon needs ε₁ near −3.5 and a small ε₂.", "From 1.26 eV to 2.00 eV, ε₁ is negative for one polarisation and positive for another. But to count as hyperbolic it has to be larger in size than ε₂ in both, and no such range is 0.05 eV wide. Within that stretch it comes nearest at 1.50 eV, where ε is −5.6 + 22i across c and 5.6 + 22i along c."]}, "run_times": {"this_property": ["r²SCAN single point with independent-particle optics (18 atoms, 245 k-points, 216 bands, k·p interpolation between the k-points): 56 s on 16 vCPUs (AMD EPYC)."]}}